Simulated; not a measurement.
{"material": "amorphous Al₇₈Si₂₂ oxynitride with 7% N", "family": "silicate glasses and oxynitrides", "design": {"base": "Al", "second": "Si", "second_percent": 22, "third": null, "third_percent": 0, "fourth": null, "fourth_percent": 0, "nitrogen": 7}, "nominal_atomic_percent": {"Al": 30.52, "N": 4.26, "O": 56.61, "Si": 8.61}, "method": "One cell of this glass, which learned potentials quenched from the melt and DFT then relaxed. One cell's values scatter about the glass's. Springs kept the hot anions from pairing. So fast a quench leaves more disorder than a real glass has, and the composition may really crystallise or unmix. VASP then calculated the cells in r²SCAN+rVV10 at one k-point, without spin. A cell counts as relaxed if no force is over 0.15 eV/Å. A learned potential proposes how the ions follow a strain or a field, and directions in which it slides are pinned. That can leave one cell's modulus a fifth too high. The moduli are Voigt's averages, an upper bound. Neighbours are counted within 1.32 times the cation's usual distance to its three nearest anions, and their means are over the cations. The mean bond length averages each kind of bond's median. The formation energy is from the elements' crystals and molecules, whose runs had their own cutoff and k-meshes, with no correction. The electrons' responses are plain r²SCAN's. The spectrum is of independent electrons on a finer mesh, with the empty bands raised by HSE06's shift. Tauc's line is fitted where α is 30,000 to 200,000 per cm, and no gap is given where it ends well below the cells' lowest transitions. The index is at 633 nm, from ε∞ in a finite field, with that spectrum's dispersion.", "check_against_measurements": {"summary": "Against measurements on dense films and bulk glasses of oxides and oxynitrides, this method's mean error, and its root-mean-square error in a change, were: density 1% low and 5% (45 cases); Young's modulus 18% low and 21% (29 cases); index 1% high and 3% (34 cases); dielectric constant κ 3% low and 37% (76 cases); Tauc gap 13% low and 23% (31 cases, and 1 with no value). Over amorphous materials of all sorts, they were 1% high and 2% for 50 bond lengths, and 1% high and 13% for 53 coordination numbers. No formation energy or thermal conductivity was compared.", "properties": {"density": {"bar": "met", "least_change_taken_as_resolved": "12%"}, "Young's modulus": {"bar": "missed, with an error in a change of 21% (23% among films), against a bar of 11% and 64% for predicting no change", "least_change_taken_as_resolved": "26%"}, "refractive index": {"bar": "missed, with an error in a change of 4.1% among films, against a bar of 3.5% and 19% for predicting no change", "least_change_taken_as_resolved": "7%"}, "dielectric constant κ": {"bar": "missed, with an error in a change of 37% (45% among films), against a bar of 15% and 90% for predicting no change", "least_change_taken_as_resolved": "45%"}, "Tauc gap": {"bar": "missed, with an error in a change of 23%, against a bar of 9% and 39% for predicting no change", "least_change_taken_as_resolved": "26%"}, "mean bond length": {"bar": "missed, with an error in a change of 2.7% among films, against a bar of 2% and 22% for predicting no change", "least_change_taken_as_resolved": "4%"}, "mean coordination number": {"bar": "missed, with an error in a change of 13% (15% among films), against a bar of 10% and 69% for predicting no change", "least_change_taken_as_resolved": "17%"}}}, "atoms_in_the_cell": {"Al": 30, "N": 4, "O": 57, "Si": 9}, "density_g_per_cm3": 3.091, "youngs_modulus_gpa": 141.71, "mean_coordination": 4.41, "mean_bond_length_angstrom": 1.774, "formation_energy_ev_per_atom": -3.001, "static_dielectric_constant": 9.147, "refractive_index": 1.688, "tauc_gap_ev": 5.731, "bulk_modulus_gpa": 102.839, "shear_modulus_gpa": 55.776, "electronic_dielectric_constant": 2.805, "hse06_gap_between_levels_at_gamma_ev": 4.874, "failures": [], "structure_from_the_learned_potential": {"cubic_cell_side_angstrom": 10.3, "positions_angstrom": {"Al": [[6.65, 2.421, 10.017], [4.755, 1.768, 4.546], [6.615, 9.294, 9.602], [5.394, 7.138, 8.624], [5.098, 4.424, 8.879], [2.185, 3.356, 9.334], [3.466, 1.528, 0.97], [4.607, 4.021, 2.078], [6.291, 0.676, 2.267], [8.854, 2.648, 1.253], [0.312, 5.008, 4.742], [1.071, 0.513, 0.389], [3.193, 5.414, 4.366], [8.783, 7.349, 5.068], [9.77, 10.05, 5.134], [1.574, 4.331, 1.849], [9.35, 5.552, 2.167], [8.575, 7.416, 9.669], [3.957, 9.039, 1.032], [1.346, 7.744, 1.789], [1.188, 7.805, 4.963], [0.213, 6.521, 7.805], [5.942, 6.471, 3.774], [9.565, 4.189, 9.547], [1.993, 0.544, 5.57], [7.056, 3.689, 3.737], [7.07, 9.473, 4.235], [9.037, 9.825, 1.454], [1.568, 2.126, 3.529], [2.726, 6.252, 9.828]], "N": [[2.96, 9.098, 5.478], [7.982, 4.124, 2.242], [8.221, 6.42, 0.958], [1.933, 2.13, 6.615]], "O": [[7.919, 2.491, 4.623], [2.328, 1.745, 9.898], [0.819, 3.749, 3.583], [4.906, 0.412, 1.267], [10.19, 3.953, 0.959], [4.593, 2.953, 0.709], [0.625, 0.861, 4.358], [6.429, 4.427, 10.213], [2.311, 4.638, 0.22], [7.053, 7.747, 8.745], [3.206, 4.831, 2.723], [6.449, 5.055, 4.828], [9.488, 1.922, 6.686], [1.775, 6.222, 8.406], [0.23, 8.957, 1.281], [5.058, 8.558, 9.995], [8.144, 9.146, 0.124], [3.058, 1.418, 4.304], [4.696, 2.2, 6.303], [9.288, 5.773, 8.868], [4.572, 8.678, 2.763], [7.736, 9.954, 2.664], [4.54, 7.783, 7.269], [2.557, 10.203, 1.169], [5.808, 0.445, 4.042], [0.033, 7.14, 6.174], [3.445, 3.783, 8.129], [7.2, 1.803, 1.316], [7.7, 3.863, 6.817], [9.262, 5.876, 3.993], [2.122, 8.126, 3.359], [7.085, 7.711, 4.104], [2.738, 7.585, 0.714], [8.404, 2.9, 9.782], [5.391, 3.003, 3.394], [0.549, 3.372, 8.591], [5.833, 5.453, 7.576], [0.757, 6.078, 1.987], [7.886, 6.552, 6.36], [1.695, 6.104, 4.761], [2.316, 9.08, 8.123], [5.662, 2.752, 8.534], [10.052, 8.124, 8.577], [4.531, 0.089, 7.489], [6.415, 0.674, 9.128], [2.263, 2.501, 1.99], [0.328, 0.255, 9.139], [5.753, 5.525, 2.214], [4.299, 6.836, 4.412], [3.477, 4.177, 5.474], [8.168, 9.606, 5.535], [0.185, 4.317, 6.309], [9.894, 1.154, 1.363], [0.582, 9.869, 6.53], [6.938, 1.292, 6.725], [4.431, 5.946, 9.53], [10.015, 8.525, 4.223]], "Si": [[7.102, 5.201, 1.178], [0.465, 2.891, 7.0], [5.648, 1.29, 7.709], [7.994, 2.384, 6.226], [3.603, 8.349, 3.989], [3.331, 3.105, 6.631], [6.99, 5.274, 6.458], [0.696, 9.402, 8.137], [3.628, 9.055, 7.144]]}}, "structure_relaxed_by_dft": {"cubic_cell_side_angstrom": 10.294, "positions_angstrom": {"Al": [[6.64, 2.426, 10.014], [4.746, 1.765, 4.538], [6.611, 9.286, 9.597], [5.396, 7.126, 8.612], [5.094, 4.42, 8.874], [2.185, 3.347, 9.341], [3.469, 1.517, 0.964], [4.596, 4.014, 2.065], [6.29, 0.68, 2.267], [8.846, 2.65, 1.253], [0.31, 4.997, 4.735], [1.068, 0.491, 0.395], [3.193, 5.412, 4.372], [8.773, 7.334, 5.058], [9.76, 10.038, 5.122], [1.577, 4.335, 1.852], [9.346, 5.544, 2.163], [8.57, 7.415, 9.658], [3.96, 9.03, 1.033], [1.347, 7.745, 1.787], [1.179, 7.791, 4.948], [0.215, 6.526, 7.8], [5.935, 6.474, 3.767], [9.558, 4.197, 9.55], [1.986, 0.55, 5.568], [7.05, 3.683, 3.73], [7.069, 9.469, 4.237], [9.032, 9.822, 1.455], [1.559, 2.115, 3.509], [2.729, 6.248, 9.827]], "N": [[2.963, 9.097, 5.475], [7.98, 4.124, 2.236], [8.226, 6.414, 0.942], [1.934, 2.126, 6.628]], "O": [[7.92, 2.486, 4.617], [2.322, 1.732, 9.894], [0.822, 3.746, 3.572], [4.901, 0.408, 1.275], [10.192, 3.955, 0.962], [4.597, 2.939, 0.694], [0.615, 0.864, 4.353], [6.414, 4.423, 10.209], [2.319, 4.636, 0.225], [7.049, 7.745, 8.734], [3.205, 4.832, 2.727], [6.441, 5.05, 4.82], [9.481, 1.92, 6.7], [1.777, 6.223, 8.406], [0.241, 8.967, 1.264], [5.052, 8.55, 9.984], [8.136, 9.143, 0.128], [3.047, 1.418, 4.303], [4.693, 2.194, 6.296], [9.286, 5.771, 8.85], [4.575, 8.649, 2.754], [7.732, 9.951, 2.666], [4.532, 7.774, 7.264], [2.56, 10.186, 1.171], [5.8, 0.44, 4.04], [0.035, 7.141, 6.171], [3.443, 3.773, 8.138], [7.195, 1.803, 1.316], [7.694, 3.857, 6.814], [9.258, 5.866, 3.99], [2.116, 8.132, 3.357], [7.088, 7.707, 4.101], [2.742, 7.58, 0.717], [8.396, 2.909, 9.778], [5.384, 2.998, 3.387], [0.554, 3.383, 8.596], [5.827, 5.451, 7.572], [0.759, 6.08, 1.98], [7.885, 6.546, 6.356], [1.686, 6.096, 4.744], [2.307, 9.079, 8.118], [5.664, 2.754, 8.521], [10.042, 8.126, 8.572], [4.52, 0.092, 7.482], [6.401, 0.673, 9.126], [2.281, 2.503, 1.989], [0.32, 0.269, 9.131], [5.749, 5.517, 2.217], [4.295, 6.832, 4.417], [3.483, 4.187, 5.489], [8.162, 9.604, 5.541], [0.188, 4.309, 6.302], [9.888, 1.157, 1.368], [0.58, 9.871, 6.517], [6.937, 1.282, 6.722], [4.43, 5.945, 9.524], [10.0, 8.515, 4.209]], "Si": [[7.102, 5.204, 1.175], [0.467, 2.888, 7.01], [5.645, 1.289, 7.704], [7.991, 2.376, 6.224], [3.602, 8.344, 3.992], [3.33, 3.103, 6.634], [6.982, 5.269, 6.447], [0.686, 9.409, 8.126], [3.621, 9.049, 7.139]]}}, "run_times": ["melt and quench on the learned potential PET-MAD-S 1.6 (with VASP's single points, to correct its pressure), 6 runs (97 to 102 atoms): 3,824 to 9,994 s each on 4 vCPUs (AMD EPYC, Intel Xeon).", "r²SCAN+rVV10 relaxation in VASP, 6 runs (97 to 102 atoms): 157 to 590 s each on 16 vCPUs (AMD EPYC, Intel Xeon).", "r²SCAN response to a field in VASP, 4 runs (97 to 102 atoms): 595 to 889 s each on 16 vCPUs (AMD EPYC, Intel Xeon).", "r²SCAN+rVV10 force constants in VASP, 4 runs (97 to 102 atoms): 311 to 530 s each on 16 vCPUs (AMD EPYC, Intel Xeon).", "r²SCAN+rVV10 elastic constants in VASP, 6 runs (97 to 102 atoms): 584 to 1,035 s each on 16 vCPUs (AMD EPYC).", "HSE06 levels in VASP, 4 runs (97 to 102 atoms): 117 to 137 s each on 16 vCPUs (AMD EPYC, Intel Xeon).", "r²SCAN optical spectrum in VASP, 4 runs (97 to 102 atoms): 285 to 444 s each on 16 vCPUs (AMD EPYC, Intel Xeon)."]}